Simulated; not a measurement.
{"formula": "MnCuAu6", "space_group": "C2/m", "property": "orbital make-up of the electronic states", "method": {"name": "r²SCAN, with Löwdin's projections of the states", "program": "our DFT code", "known_error": "In our tests on 61 crystals, our DFT code and VASP agreed within 0.05 eV on a centre and 1 point on a share nine times in ten, but another choice of orbitals often changes a share by 10 to 60% of itself, and typically moves a centre by 0.1 eV, or by 0.3 for an early metal's d and 0.7 for a metal's p."}, "notes": ["Our DFT code projects the states on free atoms' orbitals, made orthogonal by Löwdin's method, and our own script averages over energy, so counts and shares are approximate.", "A shell's centre is the mean energy of the middle 80% of its filled states, over all its element's atoms, and its marks are the means around their 10% and 90% points. Its count includes its share of the bonds, so a formally empty shell has one too.", "Energies are from the Fermi level, and states are counted down to −12 eV. A shell may have gaps between its marks, so its centre is a mean and needn't be a level. Weight in a distant band can pull a mark far out, and the centre too.", "Densities of states are of both spins, and are converged to about 5%, except beside narrow peaks and in dips. Those at the Fermi level are averaged over about 0.1 eV, so beside a steep edge they take in its tail.", "These states are calculated without spin–orbit coupling, which would split Au 5d.", "The remaining notes are on the crystal's structure and ground state.", "r²SCAN can give a metal moments that are too large, or that the real one lacks, and can choose the wrong order."], "caution": "Some of these results are doubtful; see the notes after them.", "structure": {"cell": {"a": 9.154, "b": 4.008, "c": 8.041, "beta": 116.17}, "sites": [["Mn", "2a", 0, 0, 0], ["Cu", "2c", 0, 0, 0.5], ["Au", "4i", 0.2492, 0, 0.3761], ["Au", "4i", 0.2511, 0, 0.8739], ["Au", "4i", 0.4994, 0, 0.2544]], "relaxed_in": "r²SCAN", "starting_structure": "a calculated one from the Alexandria database"}, "values": {"filled_shells": {"Mn 3d": {"electrons_per_atom": 5.4, "centre_eV": -3.59, "lower_mark_eV": -5.7, "upper_mark_eV": -2.0}, "Cu 3d": {"electrons_per_atom": 9.8, "centre_eV": -2.31, "lower_mark_eV": -3.9, "upper_mark_eV": -1.7}, "Au 5d": {"electrons_per_atom": 9.7, "centre_eV": -4.68, "lower_mark_eV": -6.6, "upper_mark_eV": -2.5}}, "states_at_the_fermi_level_per_eV_per_atom": 0.32, "mean_states_per_eV_per_atom_in_ranges_from_the_fermi_level": {"−1.5 to 0 eV": 0.31, "−0.3 to 0 eV": 0.31, "0 to 0.3 eV": 0.31, "0 to 1.5 eV": 0.34}, "shares_at_the_fermi_level_percent": {"Au 5d": 22, "Mn 3d": 11, "Cu 3d": 3, "the rest": 63}, "states_at_the_fermi_level_per_eV_per_atom_of_its_element": {"Mn 3d": 0.28, "Cu 3d": 0.089, "Au 5d": 0.093}}, "ground_state": {"method": "r²SCAN", "program": "our DFT code", "energy_above_hull_meV_per_atom": 21, "magnetic_order": "antiferromagnetic"}, "notes_on_the_results": {"notes": ["Within 1.5 eV of the Fermi level the density of states, per eV and atom and averaged over about 0.1 eV, is highest (0.55) at the upper end of that range. Within 1.5 eV of the Fermi level it is lowest (0.26) at −0.35 eV.", "The rest of the states lies in shells that aren't named, such as most elements' outer s, or in no orbital, as between the atoms. At the Fermi level it is so large that the named shells are a poor description. Most metals' empty p shells aren't projected on, so their neighbours' counts and shares take in part of that weight."]}, "run_times": {"this_property": ["Our DFT code, r²SCAN single point with density of states (16 atoms, 300 k-points, 1,620-point k-mesh for the density of states, spin-polarised): 3.4 min on 16 vCPUs (AMD EPYC)."]}}